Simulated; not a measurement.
{"formula": "NaLaZr2O6", "space_group": "Imm2", "property": "band gap", "method": {"name": "HSE06, without phonons or spin–orbit coupling, but for the values that name the coupling", "program": "dft", "known_error": "In our tests on crystals other than halides to which it gave 4 to 6 eV, HSE06 missed 14 measured band gaps by 0.4 eV on average, nearly always too narrow, and 28 edges of absorption by as much, either way."}, "notes": ["HSE06's band edges were sought on its k-mesh, at points where the ground state's bands lie at or near their edges, and where its own levels pointed to a narrower gap. So a place that symmetry doesn't fix is usually taken from those bands, and is only rough.", "Coordinates of k are in the reciprocal axes of the conventional cell."], "values": {"band_gap_eV": 5.27, "gap_type": "indirect", "valence_top_at": "zone-boundary point k = (0, 1, 0)", "conduction_bottom_at": "Γ", "least_direct_gap_eV": 5.38, "least_direct_gap_at": "near k = (0, 0.28, 0)", "band_gap_with_spin_orbit_eV": 5.26}, "structure": {"cell": {"a": 5.807, "b": 8.095, "c": 5.753}, "sites": [["Na", "2a", 0, 0, 0], ["La", "2b", 0, 0.5, 0.0331], ["Zr", "4d", 0, 0.2478, 0.5155], ["O", "2a", 0, 0, 0.4211], ["O", "2b", 0, 0.5, 0.6232], ["O", "8e", 0.2421, 0.3055, 0.2561]], "relaxed_in": "r²SCAN", "starting_structure": "a calculated one from the Materials Project"}, "ground_state": {"method": "r²SCAN", "program": "dft", "energy_above_hull_meV_per_atom": 42, "band_gap_eV": 4.29, "magnetic_order": "none"}, "notes_on_the_results": {"notes": ["The gap with spin–orbit coupling is HSE06's, less the 0.01 eV that the coupling takes from the gap in r²SCAN on this structure."]}, "run_times": {"this_property": ["HSE06 single point with band energies (10 atoms, 48 k-points, bands at 7 k-points): 14 s on 16 vCPUs (Intel Xeon).", "r²SCAN+SOC single point with band energies (10 atoms, 4×4×4 k-mesh, with a search for the band edges over many further k-points): 14 s on 16 vCPUs (Intel Xeon).", "Together these used 7.5 vCPU-minutes.", "Of these, the runs added for a study of the band edges with spin–orbit coupling (methods run: r²SCAN+SOC) used 3.7 vCPU-minutes.", "A calculation may also rest on runs that weren't added for it."]}}